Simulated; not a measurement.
{"step": "CH2N(CH2)CHC* → CH2N(CH)CHC* + H*", "face": "δ-Ni₂Si(100)", "about": "Part of a network of reactions for the thermal atomic layer deposition of Ni2Si on itself. The slab was cut from the crystal at rev-vdW-DF2's lattice (a = 5.016, b = 3.715, c = 7.040 Å), and is 6.9 Å thick, with its lowest 44% of atoms held and Ni outermost. In rev-vdW-DF2 it had the lowest surface energy, by only 1 to 3%, of 57 endings of 9 low-index faces that aren't polar, each in its smallest cell, at chemical potentials midway between those of the film's equilibria with its two neighbouring solids. In rev-vdW-DF2's tests of this slab with Cl, CO and an adatom, a finer k-mesh than the energies' moved an energy of adsorption by up to 0.007 eV (0.5%), a wider cell (where the site was the same) by 0.009 eV (0.7%), and more held layers by 0.07 eV (5.0%), where the percentages are of those energies' mean size. The film is taken to be this form of the crystal, though it may grow in another, or be amorphous.", "method": "Plane-wave PAW DFT in our DFT code. rev-vdW-DF2 made the structures and vibrations, from starts that learned potentials proposed, and r²SCAN+rVV10, optB88-vdW and RPBE are single points on those structures. optB88-vdW is close kin to rev-vdW-DF2, so their agreement shows little, and RPBE has no dispersion, so it binds large fragments too weakly. A star marks what is adsorbed. Each fragment is alone in its cell on a clean face, where a film that grows is crowded and rough. Energies are electronic, with no zero-point energy unless they say so. The slab is Ni48Si24, with its lowest 32 atoms held, in a cell of 1.05 nm² by 22.5 Å, with a dipole correction. Its k-mesh is 2×2 shifted for structures and 3×3 for energies, which are extrapolated from a Gaussian smearing of 0.2 eV. Each energy had a search for lower electronic states. rev-vdW-DF2's also tested for a magnet, and the other methods have spin only where it found one. Wavenumbers are with the slab held still, so by the reduced mass the stretch of a bond to one of its atoms is too low, by up to about half where that atom is much the lighter. Reactants and products are each at their lowest found, and apart, from runs that aren't among those timed here. Atoms count as bonded within 1.22 times the sum of their covalent radii plus 0.1 Å, and hollows of different stacking aren't told apart.", "search": "The learned potential PET-MAD began 18 scans and 40 guesses with the bonds half made, and refined the lowest, which it also tried at 24 other places. Another learned potential climbed from 32 copies of the lowest tops. DFT tried 3 of the lowest paths, and a lower one may exist. Moves between sites and conformers are taken to be faster than the step. One calculator jumped between all these structures, which is the likely cause of any warning on its trajectory's energy.", "known_errors": ["Against 15 barriers of small molecules on Ru, Rh, Ir and NiAl, derived from measurements (three are those of functionals that match molecular beams, one of them RPBE), the mean absolute error was 0.41 eV (46% of the mean size) in rev-vdW-DF2, 0.50 (55%) in r²SCAN+rVV10, 0.35 (39%) in optB88-vdW and 0.16 (18%) in RPBE. On average rev-vdW-DF2 put the 7 from the gas 0.56 eV (77%) too low, the 5 splittings on the surface 0.29 eV (31%) too low and the 3 recombinations 0.28 eV (22%) too high. In rev-vdW-DF2, 29 differences between them of over 0.2 eV (0.87 on average) were 58% off, and 86% had the right sign. So rev-vdW-DF2 missed our pass mark (0.2 eV and 25%, with differences under 50% off and 85% right in sign). RPBE met it. Trends between faces are barely tested. No measured case had a halogen, a precursor or a large ligand, or was on Mo or a silicide.", "A random 162 steps were searched again on PET-MAD alone, about three times as hard and from another seed. In rev-vdW-DF2 its top was over 0.1 eV lower (about 14% of a typical barrier) in 24, and that much higher in 11. Only 10 of the lower ones were converged saddles that lead to the products, and those were at most 0.5 eV lower.", "As a test of the program alone, VASP made r²SCAN+rVV10 single points on the same structures for 1099 steps of smaller fragments without spin. Its barriers differed from our DFT code's by a mean 0.004 eV (0.6% of their mean size), and by at most 0.03."], "outcome": "The top is a saddle that was converged on DFT's forces, with a negative curvature along its mode. DFT relaxations from its two sides gave the structures before and after it. Those could stop at 0.05 eV/Å, so either may be a shelf and no true minimum.", "top_above_the_reactants_eV": {"rev-vdW-DF2": 0.8, "r²SCAN+rVV10": 0.83, "optB88-vdW": 0.86, "RPBE": 0.98, "range": "0.18 eV, 21% of their mean size (0.06 eV without RPBE)"}, "reaction_energy_eV": {"rev-vdW-DF2": 0.55, "r²SCAN+rVV10": 0.57, "optB88-vdW": 0.63, "RPBE": 0.65, "range": "0.10 eV, 17% of their mean size (0.08 eV without RPBE)", "signs": "agree"}, "rates": {"about": "By transition-state theory, at kT/h over the highest in free energy of the top and the two sides, with no tunnelling, diffusion or count of equivalent paths. Where two fragments meet, a constant is per site, and is to be multiplied by both coverages. The adsorbate's atoms vibrate harmonically on a rigid slab, with imaginary modes and those under 50 cm⁻¹ raised to that, which understates the entropy of what is loosely bound.", "°C": [200, 300, 400], "forward": {"rev-vdW-DF2_zero_point_change_to_the_top_eV": -0.17, "rev-vdW-DF2_prefactor_over_the_top_at_300_°C_per_s": "5.2e+12", "log10_rate_constant_per_s": {"rev-vdW-DF2": [6.0, 7.2, 8.1], "r²SCAN+rVV10": [5.7, 7.0, 7.9], "optB88-vdW": [5.3, 6.7, 7.6], "RPBE": [4.0, 5.6, 6.7], "range": [2.0, 1.6, 1.4], "range_without_RPBE": [0.7, 0.5, 0.5]}}, "backward": {"rev-vdW-DF2_zero_point_change_to_the_top_eV": 0.01, "rev-vdW-DF2_prefactor_over_the_top_at_300_°C_per_s": "5.5e+12", "log10_rate_constant_per_s": {"rev-vdW-DF2": [9.9, 10.5, 10.8], "r²SCAN+rVV10": [9.9, 10.4, 10.8], "optB88-vdW": [10.2, 10.6, 11.0], "RPBE": [9.1, 9.8, 10.2], "range": [1.1, 0.8, 0.8], "range_without_RPBE": [0.3, 0.2, 0.2]}}}, "in_rev-vdW-DF2": {"apart": {"CH2N(CH2)CHC*": "C to 1 Ni and 1 Si; C to 1 Ni (×2)", "CH2N(CH)CHC*": "C to 2 Ni and 1 Si; C to 1 Ni (×2); C to 2 Ni", "H*": "H to 2 Ni"}, "along_the_path": {"before": {"eV_against_the_top_on_the_structures_mesh": -0.67, "parting_C5–H6_Å": 1.14, "bonded": "C to 2 Ni and 1 Si; C to 1 Ni (×2); C to 2 Ni; H to 1 Ni"}, "top": {"eV_against_the_top_on_the_structures_mesh": 0.0, "parting_C5–H6_Å": 1.97, "bonded": "C to 2 Ni and 1 Si; C to 1 Ni (×2); C to 2 Ni; H to 1 Ni"}, "after": {"eV_against_the_top_on_the_structures_mesh": 0.0, "parting_C5–H6_Å": 2.18, "bonded": "C to 2 Ni and 1 Si; C to 2 Ni; H to 1 Ni; C to 1 Ni"}}, "at_the_top": {"bonds_to_the_slab_Å": {"C1–Si(s)": [1.83], "C1–Ni(s)": [1.9, 2.01], "C2–Ni(s)": [2.35], "C5–Ni(s)": [1.94, 2.0], "H6–Ni(s)": [1.48], "C8–Ni(s)": [2.07]}, "own_bonds_Å": {"C1–C2": 1.4, "C2–N4": 1.38, "N4–C5": 1.45, "N4–C8": 1.41}, "bader_charge_e": -1.32, "bader_charges_e": {"C1": -1.0, "C2": 0.38, "N4": -1.07, "C5": 0.03, "C8": 0.23}, "work_function_eV": {"clean": 4.95, "with_it": 4.55}, "d_band_centre_of_the_bonded_atoms_when_clean_eV": -1.48, "largest_move_of_a_slab_atom_Å": 0.64, "wavenumbers_cm-1": "296i 156 211 288 315 346 385 408 444 511 534 560 667 722 752 794 881 952 1049 1123 1180 1247 1278 1389 1416 1902 2942 2979 3046 3064", "structure_Å": "C1 0.00 0.00 1.00; C2 1.24 -0.05 1.65; H3 1.73 0.77 2.18; N4 1.85 -1.29 1.72; C5 0.98 -2.38 1.29; H6 1.99 -4.06 1.52; H7 0.32 -2.69 2.11; C8 3.25 -1.41 1.58; H9 3.74 -0.48 1.86; H10 3.65 -2.29 2.09; Si(s) -1.24 0.82 -0.09; Ni(s) 1.06 0.56 -0.61; Ni(s) -0.41 -1.62 0.08; Ni(s) 1.78 -3.69 0.11; Ni(s) 3.69 -1.90 -0.38"}}, "run_times": ["a search for a fragment's poses with the learned potential PET-MAD (82 atoms): 1,260 s on 16 vCPUs (Intel Xeon).", "a search for a step's saddles with the learned potential PET-MAD (82 atoms): 1,135 s on 16 vCPUs (Intel Xeon).", "rev-vdW-DF2 search for a saddle and its ends in our DFT code, with the learned potential PET-MAD choosing the steps, 2 runs (82 atoms): 285 to 401 s each on 16 vCPUs (AMD EPYC).", "rev-vdW-DF2 relaxation of a slab in our DFT code (72 atoms): 23 s on 16 vCPUs (AMD EPYC).", "rev-vdW-DF2 single point on a slab in our DFT code, with a search for lower electronic states, 3 runs (72 to 82 atoms): 21 to 201 s each on 16 vCPUs (AMD EPYC).", "r²SCAN+rVV10 single point on a slab in our DFT code, with a search for lower electronic states, 2 runs (72 to 82 atoms): 89 to 440 s each on 16 vCPUs (AMD EPYC, Intel Xeon).", "optB88-vdW single point on a slab in our DFT code, with a search for lower electronic states, 2 runs (72 to 82 atoms): 32 to 43 s each on 16 vCPUs (AMD EPYC).", "RPBE single point on a slab in our DFT code, with a search for lower electronic states, 2 runs (72 to 82 atoms): 26 to 77 s each on 16 vCPUs (AMD EPYC, Intel Xeon).", "searches for saddles and their ends with a learned potential, and not DFT (82 atoms): 19 s on one shared H100.", "rev-vdW-DF2 force constants of an adsorbate by finite differences in our DFT code, 2 runs (82 atoms): 386 to 799 s each on 16 vCPUs (AMD EPYC, Intel Xeon)."]}